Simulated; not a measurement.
{"formula": "CsAgCaBr4", "space_group": "P2_1/m", "property": "refractive index and optical absorption", "method": {"name": "r²SCAN+rVV10 by independent particles, moved to HSE06's gap, without excitons, local fields, phonons or spin–orbit coupling", "program": "dft", "known_error": "In our tests on 54 crystals with direct gaps over 1.2 eV, it missed the refractive index measured below the gap by 3% on average, while Abbe numbers were about a quarter too high, and absorption near the edge was often only half the measured."}, "notes": ["The onsets rest on HSE06's gap, which is too narrow in such halides, and leave out excitons, which lower a real edge and so take back part of that error. In our tests on five, that gap lay from 1.5 eV under the measured edge of absorption to 0.3 above it.", "The remaining notes are on the crystal's structure and ground state.", "r²SCAN+rVV10 puts Cu's and Ag's filled d levels too high, so such a compound's gap is typically 1 to 2 eV too narrow, and can close."], "structure": {"cell": {"a": 7.032, "b": 7.395, "c": 9.031, "beta": 96.28}, "sites": [["Cs", "2e", 0.2069, 0.25, 0.0465], ["Ag", "2e", 0.3568, 0.25, 0.6692], ["Ca", "2e", 0.8226, 0.25, 0.5511], ["Br", "2e", 0.4494, 0.25, 0.3963], ["Br", "2e", 0.6752, 0.25, 0.8534], ["Br", "4f", 0.089, 0.51, 0.7002]], "relaxed_in": "r²SCAN+rVV10", "starting_structure": "a calculated one from the Alexandria database"}, "values": {"refractive_index_at_long_wavelengths": 1.81, "electronic_permittivity": 3.28, "refractive_index_at_589_nm": 1.85, "refractive_index_at_589_nm_by_polarisation": {"along b": 1.82, "at 37° from c": 1.85, "at 43° from a": 1.87}, "birefringence_at_long_wavelengths": 0.044, "birefringence_at_589_nm": 0.047, "abbe_number": 31, "onset_of_direct_absorption_at_1_per_μm_eV": 4.62, "onset_above_band_gap_eV": 0.21, "onset_of_direct_absorption_at_10_per_μm_eV": 5.32, "direct_absorption_at_589_nm_per_μm": 0, "efficiency_of_an_ideal_solar_cell_0.5_μm_thick_by_direct_absorption_percent": 0.0}, "ground_state": {"method": "r²SCAN+rVV10", "program": "dft", "energy_above_hull_meV_per_atom": 60, "magnetic_order": "none"}, "notes_on_the_results": {"notes": ["Every transition is moved up by 0.78 eV, which makes the least direct gap 4.47 eV, as in HSE06. The band gap in HSE06 is 4.41 eV, and without phonons nothing is absorbed between the two.", "The transition across r²SCAN+rVV10's least direct gap, at Γ, is forbidden or nearly so: its Kane energy 2|p|²/m is under 0.01 eV. The first transition at that point whose mean Kane energy is 1 eV or more lies 0.11 eV higher.", "Some polarisation reaches 1 per μm at 4.57 eV, and at 4.75 eV all of them do, a spread of 0.18 eV. The first polarisation lies along b and the last at 22° from a, 90° apart.", "Up to 11 eV, the mean ε₂, smoothed by 0.1 eV, has a peak of 5.1 at 8.7 eV."]}, "run_times": {"this_property": ["HSE06 single point with band energies (14 atoms, 12 k-points, bands at 6 k-points): 10 s on 16 vCPUs (AMD EPYC).", "r²SCAN+rVV10 single point with independent-particle optics (14 atoms, 36 k-points, 157 bands, k·p interpolation between the k-points): 53 s on 4 vCPUs (AMD EPYC).", "r²SCAN+rVV10 single point with independent-particle optics (14 atoms, 36 k-points, 1 k-point for the optics, 48 empty bands): 25 s on 4 vCPUs (AMD EPYC).", "Together these used 7.9 vCPU-minutes."]}}